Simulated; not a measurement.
{"formula": "Sc2FeNiGa4", "space_group": "Amm2", "property": "orbital make-up of the electronic states", "method": {"name": "r²SCAN, with Löwdin's projections of the states", "program": "our DFT code", "known_error": "In our tests on 61 crystals, our DFT code and VASP agreed within 0.05 eV on a centre and 1 point on a share nine times in ten, but another choice of orbitals often changes a share by 10 to 60% of itself, and typically moves a centre by 0.1 eV, or by 0.3 for an early metal's d and 0.7 for a metal's p."}, "notes": ["Our DFT code projects the states on free atoms' orbitals, made orthogonal by Löwdin's method, and our own script averages over energy, so counts and shares are approximate.", "A shell's centre is the mean energy of the middle 80% of its filled states, over all its element's atoms, and its marks are the means around their 10% and 90% points. Its count includes its share of the bonds, so a formally empty shell has one too.", "Energies are from the Fermi level, and states are counted down to −12 eV, or −17 for Sc 3d, Ga 4s and Ga 4p. A shell may have gaps between its marks, so its centre is a mean and needn't be a level. Weight in a distant band can pull a mark far out, and the centre too.", "Densities of states are of both spins, and are converged to about 5%, except beside narrow peaks and in dips. Those at the Fermi level are averaged over about 0.1 eV, so beside a steep edge they take in its tail.", "The rest of the states lies in shells that aren't named, such as most elements' outer s, or in no orbital, as between the atoms. Most metals' empty p shells aren't projected on, so their neighbours' counts and shares take in part of that weight.", "The d shell of Sc is wide enough to take in part of the neighbours' states, so its weight in the filled states and at the Fermi level can be too high.", "The remaining notes are on the crystal's structure and ground state.", "r²SCAN puts the magnetic metals Cr, Fe and Co too low in energy beside many of their compounds, so one that has been made can seem unstable, most of all where that element is among its competing phases.", "r²SCAN can give a metal moments that are too large, or that the real one lacks, and can choose the wrong order."], "caution": "The crystal's structure or ground state is in some doubt; see the notes after the results.", "values": {"filled_shells": {"Sc 3d": {"electrons_per_atom": 1.9, "centre_eV": -1.96, "lower_mark_eV": -6.0, "upper_mark_eV": -0.3}, "Fe 3d": {"electrons_per_atom": 6.8, "centre_eV": -2.4, "lower_mark_eV": -3.9, "upper_mark_eV": -0.6}, "Ni 3d": {"electrons_per_atom": 8.9, "centre_eV": -2.03, "lower_mark_eV": -3.1, "upper_mark_eV": -1.0}, "Ga 4s": {"electrons_per_atom": 1.1, "centre_eV": -6.84, "lower_mark_eV": -9.5, "upper_mark_eV": -2.6}, "Ga 4p": {"electrons_per_atom": 2.5, "centre_eV": -3.19, "lower_mark_eV": -7.5, "upper_mark_eV": -0.7}}, "states_at_the_fermi_level_per_eV_per_atom": 0.46, "mean_states_per_eV_per_atom_in_ranges_from_the_fermi_level": {"−1.5 to 0 eV": 0.73, "−0.3 to 0 eV": 0.58, "0 to 0.3 eV": 0.41, "0 to 1.5 eV": 0.52}, "shares_at_the_fermi_level_percent": {"Sc 3d": 35, "Fe 3d": 24, "Ga 4p": 24, "Ni 3d": 10, "Ga 4s": 2, "the rest": 5}, "states_at_the_fermi_level_per_eV_per_atom_of_its_element": {"Sc 3d": 0.63, "Fe 3d": 0.88, "Ni 3d": 0.37, "Ga 4s": 0.019, "Ga 4p": 0.22}}, "structure": {"cell": {"a": 6.418, "b": 4.03, "c": 9.706}, "sites": [["Sc", "2a", 0, 0, 0], ["Sc", "2b", 0.5, 0, 0.1545], ["Fe", "2a", 0, 0, 0.2877], ["Ni", "2b", 0.5, 0, 0.8727], ["Ga", "4c", 0.2039, 0, 0.7139], ["Ga", "4c", 0.3039, 0, 0.4453]], "relaxed_in": "r²SCAN", "starting_structure": "a calculated one from the Open Quantum Materials Database"}, "ground_state": {"method": "r²SCAN", "program": "our DFT code", "energy_above_hull_meV_per_atom": 82, "magnetic_order": "ferromagnetic", "kind_of_order_is_decided_in_this_method": false}, "notes_on_the_results": {"notes": ["Within 1.5 eV of the Fermi level the density of states, per eV and atom and averaged over about 0.1 eV, is highest (1.00) at −1.40 eV. Within 1.5 eV of the Fermi level it is lowest (0.40) at +0.25 eV.", "The remaining notes are on the crystal's structure and ground state.", "The magnetic order is undecided, since the lowest states are too close to rank with confidence."]}, "run_times": {"this_property": ["Our DFT code, r²SCAN single point with density of states (8 atoms, 600 k-points, 3,240-point k-mesh for the density of states, spin-polarised): 2.1 min on 16 vCPUs (AMD EPYC)."]}}